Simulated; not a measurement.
{"material": "amorphous Si₅₀N₃₉H₁₁ at 2.552 g/cm³", "family": "covalent amorphous films", "design": {"base": "Si", "second": "N", "second_percent": 39, "third": "H", "third_percent": 11, "fourth": null, "fourth_percent": 0, "packing": 94}, "nominal_atomic_percent": {"H": 11.0, "N": 39.0, "Si": 50.0}, "method": "One cell of this glass, which learned potentials quenched from the melt and DFT then relaxed. One cell's values scatter about the glass's. Springs hindered gas molecules from forming while it was hot, and where there is Si they also hinder any O from bonding to C or H. The density is an input. So fast a quench leaves far more dangling bonds than a real film has, and the composition may really crystallise or unmix. VASP then calculated the cells in r²SCAN+rVV10 at one k-point, without spin. A learned potential proposes how the ions follow a strain or a field, and directions in which it slides are pinned. That can leave one cell's modulus a fifth too high. The moduli are Voigt's averages, an upper bound. Neighbours are counted within 0.4 Å of the sum of their covalent radii but not across four-membered rings, and their means are over the atoms other than hydrogen. The mean bond length averages each kind of bond's median, and leaves out bonds to hydrogen. The formation energy is from the elements' crystals and molecules, with no correction. The electrons' responses are plain r²SCAN's. The spectrum is of independent electrons on a finer mesh, with the empty bands raised by HSE06's shift. The index is at 633 nm, from ε∞ in a finite field, with that spectrum's dispersion.", "check_against_measurements": {"summary": "Against measurements on deposited films, at their measured densities, this method's mean error, and its root-mean-square error in a change, were: Young's modulus 15% high and 31% (9 cases, and 4 with no value); index 31% high and 76% (10 cases, and 7 with no value); dielectric constant κ 4% low and 23% (13 cases, and 1 with no value). Over amorphous materials of all sorts, they were 1% high and 2% for 50 bond lengths, and 1% high and 13% for 53 coordination numbers. The index did no better than predicting no change. No formation energy or thermal conductivity was compared.", "properties": {"Young's modulus": {"bar": "missed, with an error in a change of 31%, against a bar of 22% and 143% for predicting no change", "least_change_taken_as_resolved": "37%"}, "dielectric constant κ": {"bar": "missed, with an error in a change of 23%, against a bar of 15% and 40% for predicting no change", "least_change_taken_as_resolved": "27%"}, "mean bond length": {"bar": "missed, with an error in a change of 2.7% among films, against a bar of 2% and 22% for predicting no change", "least_change_taken_as_resolved": "4%"}, "mean coordination number": {"bar": "missed, with an error in a change of 13% (15% among films), against a bar of 10% and 69% for predicting no change", "least_change_taken_as_resolved": "17%"}}, "failed": {"refractive index": "an error in a change of 76%, against a bar of 3.5% and 18% for predicting no change"}}, "atoms_in_the_cell": {"H": 12, "N": 42, "Si": 54}, "density_g_per_cm3": 2.552, "youngs_modulus_gpa": 172.862, "mean_coordination": 3.542, "mean_bond_length_angstrom": 1.896, "formation_energy_ev_per_atom": -0.649, "pressure_gpa": -2.556, "bulk_modulus_gpa": 104.563, "shear_modulus_gpa": 70.586, "failures": [], "structure_from_the_learned_potential": {"cubic_cell_side_angstrom": 11.127, "positions_angstrom": {"H": [[10.127, 8.399, 6.686], [6.706, 6.752, 3.982], [8.966, 3.273, 2.639], [1.225, 2.18, 3.837], [6.304, 6.415, 6.564], [0.816, 0.71, 4.576], [2.817, 2.77, 2.58], [4.092, 10.37, 2.605], [5.42, 9.893, 9.898], [9.109, 3.31, 6.986], [9.811, 9.932, 1.543], [3.204, 1.376, 1.349]], "N": [[8.742, 0.842, 0.982], [5.956, 5.426, 0.956], [8.434, 9.758, 5.328], [10.444, 3.689, 4.722], [0.876, 4.304, 2.331], [2.594, 9.115, 7.68], [7.422, 7.812, 1.244], [7.44, 7.349, 4.348], [4.006, 2.06, 8.285], [4.825, 3.126, 4.039], [4.17, 6.594, 5.147], [8.987, 1.033, 3.941], [8.74, 0.94, 6.895], [1.937, 6.584, 6.626], [1.587, 6.694, 3.819], [0.766, 1.76, 0.898], [0.164, 9.304, 4.584], [7.592, 3.233, 4.902], [6.661, 1.562, 2.65], [4.893, 2.957, 1.086], [3.882, 6.496, 10.936], [7.406, 3.209, 10.914], [7.46, 0.512, 9.502], [6.23, 10.838, 7.5], [4.965, 7.729, 2.603], [4.267, 6.748, 8.122], [6.496, 0.77, 5.202], [5.187, 4.395, 9.564], [7.313, 9.927, 2.876], [3.803, 0.081, 6.118], [6.583, 6.853, 9.84], [2.903, 8.95, 4.642], [8.647, 5.7, 0.673], [1.665, 7.018, 9.363], [4.622, 4.344, 6.716], [6.66, 2.693, 7.661], [3.545, 5.201, 2.307], [2.311, 4.325, 4.863], [10.098, 3.174, 0.298], [1.575, 6.734, 1.092], [5.576, 9.223, 5.048], [1.42, 4.467, 10.564]], "Si": [[4.97, 6.162, 9.593], [3.783, 3.463, 5.419], [7.266, 1.086, 7.871], [0.589, 10.742, 5.538], [2.643, 9.924, 6.095], [0.602, 3.533, 0.759], [2.656, 7.404, 7.975], [2.124, 10.195, 9.013], [11.028, 7.001, 8.987], [4.564, 6.319, 1.486], [4.419, 8.13, 4.299], [6.266, 8.903, 1.863], [5.108, 3.382, 8.142], [0.465, 5.835, 7.116], [8.835, 4.201, 10.973], [7.451, 1.411, 10.994], [8.4, 5.801, 7.258], [7.136, 6.455, 0.288], [2.171, 6.115, 10.732], [4.623, 10.404, 1.202], [10.297, 8.74, 0.823], [5.456, 10.744, 5.962], [10.41, 0.574, 7.318], [1.055, 2.116, 7.726], [4.047, 3.537, 2.497], [2.694, 1.349, 9.233], [10.28, 1.401, 0.273], [7.617, 7.888, 8.81], [7.709, 3.643, 6.623], [10.815, 10.829, 9.432], [5.643, 1.383, 1.248], [5.832, 3.944, 0.033], [0.916, 3.593, 3.969], [9.067, 2.833, 4.033], [9.84, 8.691, 5.254], [0.715, 4.153, 8.843], [8.227, 0.349, 5.359], [2.196, 0.951, 0.388], [3.263, 1.637, 6.716], [2.647, 9.817, 0.117], [9.1, 6.861, 4.051], [9.691, 4.992, 9.019], [1.349, 8.443, 1.416], [1.463, 8.464, 3.776], [6.299, 2.209, 4.208], [1.863, 5.717, 2.411], [8.008, 0.461, 2.56], [4.889, 6.059, 6.621], [7.189, 9.057, 4.401], [9.013, 7.078, 1.706], [10.025, 5.263, 5.483], [9.711, 8.738, 9.702], [6.59, 10.104, 9.005], [2.506, 6.055, 5.123]]}}, "structure_relaxed_by_dft": {"cubic_cell_side_angstrom": 11.127, "positions_angstrom": {"H": [[10.124, 8.366, 6.705], [6.679, 6.736, 4.077], [8.975, 3.288, 2.616], [1.272, 2.162, 3.828], [6.302, 6.505, 6.568], [0.7, 0.751, 4.557], [2.807, 2.779, 2.561], [4.064, 10.392, 2.616], [5.462, 9.857, 9.927], [9.106, 3.368, 6.95], [9.797, 9.926, 1.579], [3.168, 1.287, 1.47]], "N": [[8.731, 0.834, 0.969], [5.952, 5.425, 0.949], [8.451, 9.761, 5.326], [10.466, 3.668, 4.728], [0.883, 4.297, 2.331], [2.57, 9.121, 7.666], [7.429, 7.81, 1.242], [7.437, 7.338, 4.385], [4.009, 2.079, 8.29], [4.834, 3.133, 4.022], [4.174, 6.612, 5.14], [8.981, 1.039, 3.928], [8.75, 0.946, 6.895], [1.95, 6.589, 6.618], [1.596, 6.7, 3.812], [0.774, 1.74, 0.887], [0.167, 9.309, 4.605], [7.597, 3.241, 4.877], [6.646, 1.536, 2.636], [4.883, 2.947, 1.068], [3.876, 6.5, 10.933], [7.403, 3.205, 10.906], [7.445, 0.506, 9.484], [6.239, 10.831, 7.48], [4.974, 7.738, 2.601], [4.262, 6.755, 8.125], [6.508, 0.785, 5.2], [5.194, 4.405, 9.554], [7.313, 9.918, 2.885], [3.803, 0.096, 6.115], [6.586, 6.849, 9.836], [2.892, 8.971, 4.633], [8.642, 5.692, 0.692], [1.66, 7.009, 9.354], [4.645, 4.365, 6.707], [6.658, 2.691, 7.631], [3.54, 5.207, 2.289], [2.335, 4.322, 4.861], [10.089, 3.162, 0.334], [1.55, 6.731, 1.08], [5.574, 9.237, 5.048], [1.416, 4.46, 10.552]], "Si": [[4.967, 6.17, 9.595], [3.812, 3.472, 5.416], [7.267, 1.088, 7.852], [0.571, 10.78, 5.528], [2.629, 9.949, 6.085], [0.607, 3.523, 0.76], [2.654, 7.408, 7.97], [2.131, 10.183, 9.029], [11.015, 6.99, 8.987], [4.562, 6.326, 1.477], [4.414, 8.145, 4.296], [6.279, 8.901, 1.864], [5.117, 3.395, 8.133], [0.475, 5.838, 7.109], [8.842, 4.199, 10.969], [7.442, 1.412, 10.977], [8.391, 5.791, 7.297], [7.139, 6.453, 0.287], [2.166, 6.111, 10.726], [4.632, 10.4, 1.218], [10.284, 8.728, 0.859], [5.459, 10.76, 5.949], [10.423, 0.587, 7.327], [1.083, 2.101, 7.739], [4.043, 3.544, 2.482], [2.718, 1.326, 9.241], [10.281, 1.403, 0.283], [7.627, 7.865, 8.792], [7.683, 3.67, 6.596], [10.796, 10.82, 9.439], [5.638, 1.375, 1.228], [5.829, 3.945, 0.023], [0.942, 3.576, 3.966], [9.077, 2.833, 4.01], [9.842, 8.688, 5.28], [0.702, 4.14, 8.822], [8.241, 0.352, 5.356], [2.217, 0.935, 0.418], [3.262, 1.66, 6.715], [2.672, 9.794, 0.115], [9.094, 6.836, 4.075], [9.702, 5.011, 9.049], [1.348, 8.45, 1.411], [1.458, 8.466, 3.775], [6.307, 2.208, 4.183], [1.857, 5.717, 2.401], [8.009, 0.446, 2.557], [4.901, 6.087, 6.618], [7.195, 9.049, 4.416], [9.005, 7.059, 1.737], [10.046, 5.247, 5.484], [9.725, 8.73, 9.731], [6.596, 10.084, 8.977], [2.513, 6.057, 5.116]]}}, "run_times": ["melt and quenches on learned NEPs in LAMMPS, and an anneal on PET-MAD-S 1.6, 6 runs (108 atoms): 4,968 to 5,400 s each on 4 vCPUs (AMD EPYC).", "r²SCAN+rVV10 relaxation in VASP, 6 runs (108 atoms): 261 to 1,610 s each on 16 vCPUs (AMD EPYC, Intel Xeon).", "r²SCAN response to a field in VASP, 3 runs (108 atoms): 1,334 to 2,226 s each on 16 vCPUs (AMD EPYC).", "r²SCAN response to a field in VASP (again, by damped steps, as the Born charges had missed their sum rule) (108 atoms): 6,407 s on 16 vCPUs (AMD EPYC).", "r²SCAN+rVV10 force constants in VASP, 3 runs (108 atoms): 439 to 738 s each on 16 vCPUs (AMD EPYC).", "r²SCAN+rVV10 elastic constants in VASP, 6 runs (108 atoms): 670 to 1,349 s each on 16 vCPUs (AMD EPYC).", "HSE06 levels in VASP, 4 runs (108 atoms): 96 to 148 s each on 16 vCPUs (AMD EPYC).", "r²SCAN optical spectrum in VASP, 4 runs (108 atoms): 345 to 515 s each on 16 vCPUs (AMD EPYC, Intel Xeon).", "r²SCAN response to a field in VASP, with no result: 110 s on 16 vCPUs (Intel Xeon)."]}